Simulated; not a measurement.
{"formula": "LaPtGa2Si", "space_group": "I4mm", "property": "electric field gradients and quadrupole couplings", "method": {"name": "r²SCAN", "program": "dft", "known_error": "These runs use's own PAW data, which differ from the ground state's."}, "notes": ["The gradients are for atoms at rest. Vzz is the tensor's principal value of largest size. A coupling is the size of eQVzz/h, for the isotope's tabulated quadrupole moment Q (Stone, IAEA, INDC(NDS)-0833, 2021).", "Spin–orbit coupling is left out, which can move the gradients at and beside Pt. In our tests it moved some heavy elements' by next to nothing, and Bi's in Bi₂Se₃ by over half.", "We haven't compared a gradient at Pt with measurement, so the known error doesn't cover it."], "caution": "Some of these results are doubtful; see the notes after them.", "structure": {"cell": {"a": 4.332, "c": 10.399}, "sites": [["La", "2a", 0, 0, 0], ["Pt", "2a", 0, 0, 0.3558], ["Ga", "4b", 0, 0.5, 0.2358], ["Si", "2a", 0, 0, 0.581]], "relaxed_in": "r²SCAN", "starting_structure": "a guess, made by putting other elements into another crystal's structure, and relaxing or resizing it with learned potentials"}, "values": {"sites": {"La": {"Vzz_1e21_V_per_m2": 6.39, "asymmetry": 0.0, "isotope": "139La", "quadrupole_coupling_size_MHz": 31.8, "highest_NQR_line_MHz": 6.82}, "Pt": {"Vzz_1e21_V_per_m2": -5.62, "asymmetry": 0.0, "Vzz_axis": "along c (towards a neighbouring Si)"}, "Ga": {"Vzz_1e21_V_per_m2": 10.2, "asymmetry": 0.04, "isotope": "69Ga", "quadrupole_coupling_size_MHz": 42.0, "highest_NQR_line_MHz": 21.0}, "Si": {"Vzz_1e21_V_per_m2": -2.22, "asymmetry": 0.0}}}, "ground_state": {"method": "r²SCAN", "program": "dft", "energy_above_hull_meV_per_atom": 0, "magnetic_order": "none"}, "notes_on_the_results": {"notes": ["By Löwdin's projections in the DFT code, Pt's d orbitals hold 8.95 electrons, and dxy + dx²−y² − (dxz + dyz)/2 − dz² is +0.04, with z along the axis of Vzz. These counts move charge from anions to cations, so they compare only between sites with like neighbours, and to about 0.03 electron. A positive imbalance makes Vzz more positive, but uneven p orbitals, which aren't counted, often outweigh it.", "The gradient at Pt is what is left of large parts that cancel.", "At La, Ga and Si, a coarser mesh of k-points may change the gradient by up to a quarter, or by 0.04 × 10²¹ V/m² where it is small."]}, "run_times": {"this_property": ["r²SCAN single point with electric field gradients (5 atoms, 4,000 k-points): 68 s on 4 vCPUs (Intel Xeon).", "r²SCAN single point with electric field gradients on a coarser k-mesh as a check (5 atoms, 1,944 k-points): 29 s on 4 vCPUs (Intel Xeon).", "r²SCAN single point (5 atoms, 864 k-points): 19 s on 4 vCPUs (AMD EPYC).", "Together these used 7.7 vCPU-minutes."]}}